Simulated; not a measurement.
{"formula": "Y4Te3S", "space_group": "R-3m", "property": "relaxed structure and formation energy", "method": {"name": "r²SCAN+rVV10", "program": "dft"}, "notes": ["A learned potential took the relaxation's first steps, and DFT finished it. No distortion of lower symmetry was looked for, except any that an order of spins or orbitals brings, so the crystal may be unstable against one.", "The values with spin–orbit coupling rest on a further run, with no atom moved. All the others leave it out.", "The hull is built from a list of measured and predicted phases of these elements, in the same method. Most of those were relaxed by a learned potential and then loosely by DFT, which in a few left the potential's cell as it was.", "In our tests the cohesive energies of 22 transition metals missed by 0.4 eV per atom on average, and a compound carries its elements' errors in proportion.", "The states at the Fermi level are averaged over about 0.1 eV.", "A label such as Y1 counts that element's sites, in the structure's order.", "The formation energy is relative to hcp Y (ferromagnetic in r²SCAN+rVV10, unlike the real metal; the moments lower that metal by about 40 meV per Y atom), trigonal Te and orthorhombic S₈.", "Our list of phases has no other structure of this formula, so none was compared."], "values": {"formation_energy_eV_per_atom": -1.725, "energy_above_hull_meV_per_atom": 55, "cohesive_energy_eV_per_atom": 5.22, "band_gap_eV": 0.0, "states_at_fermi_level_per_eV_per_atom": 0.39, "unenhanced_sommerfeld_coefficient_mJ_per_K2_per_mol_of_atoms": 0.91, "density_g_per_cm3": 5.95, "volume_Å3_per_atom": 26.86, "magnetic_order": "none", "formation_energy_with_spin_orbit_eV_per_atom": -1.718, "band_gap_with_spin_orbit_eV": 0.0, "states_at_fermi_level_with_spin_orbit_per_eV_per_atom": 0.39, "dimensions_of_bonding": 3, "is_polar": false, "nearest_neighbours_Å": {"Y–S": 2.77, "Y–Te": 3.01}, "neighbours": {"Y1": "3 S at 2.77 Å, 3 Te at 3.14 Å and 3 Y at 3.62 Å [YS₃Te₃ octahedron, angles 84 to 98°]", "Y2": "6 Te (3 at 3.01 and 3 at 3.10 Å) [YTe₆ octahedron, angles 85 to 93°]", "Te1": "6 Y at 3.01 Å", "Te2": "6 Y (3 at 3.10 and 3 at 3.14 Å)", "S": "6 Y at 2.77 Å"}, "lowest_mixture_of_other_formulas": [{"formula": "YTe", "space_group": "P6_3/mmc", "share_of_atoms": 0.5, "formation_energy_eV_per_atom": -1.578, "structure_is_by_analogy": true}, {"formula": "Y2TeS", "space_group": "P6_3/mmc", "share_of_atoms": 0.5, "formation_energy_eV_per_atom": -1.982, "structure_is_by_analogy": true}], "energy_above_that_mixture_meV_per_atom": 55}, "structure": {"cell": {"a": 4.187, "c": 42.46}, "sites": [["Y", "6c", 0, 0, 0.1349], ["Y", "6c", 0, 0, 0.3755], ["Te", "3a", 0, 0, 0], ["Te", "6c", 0, 0, 0.2456], ["S", "3b", 0, 0, 0.5]], "relaxed_in": "r²SCAN+rVV10", "before_relaxation": {"source": "a calculated one from the Alexandria database", "space_group": "R-3m", "cell": {"a": 4.207, "c": 42.856}, "sites": [["Y", "6c", 0, 0, 0.135], ["Y", "6c", 0, 0, 0.3755], ["Te", "3a", 0, 0, 0], ["Te", "6c", 0, 0, 0.2456], ["S", "3b", 0, 0, 0.5]]}}, "notes_on_the_results": {"notes": ["Through its 3 Te and 3 S, Y1 shares edges with 12 Y, and corners with 6 Y (Y–S/Te–Y 179 to 180°). Through its 6 Te, Y2 shares edges with 12 Y, and corners with 6 Y (Y–Te–Y 179 to 180°).", "The YTe in the mixture lies 35 meV per atom below a measured form, which is in space group Fm-3m (COD 9008769).", "No lower state came from starting with parallel spins."], "on_the_method": {"known_error": "On compounds with a large volume per atom in our tests, it missed measured formation enthalpies by 0.06 eV per atom and volumes by 1.7% on average. Its competing phases and elements may have used any of our builds. Put on one zero, their energies agreed within 0.13 meV per atom in nine of ten, but about one magnetic run in fifty ended in another state."}}, "run_times": {"relaxation_and_ground_state": ["The learned potential PET-MAD, first guess at the structure, which DFT may not use (8 atoms): 21 s on 4 vCPUs (Intel Xeon).", "r²SCAN+rVV10 single point, 5 runs (8 atoms): from 8 s (169 k-points, spin-polarised, light settings) to 16 s (432 k-points) on 4 vCPUs (AMD EPYC), summing to 58 s.", "r²SCAN+rVV10 relaxation (8 atoms, 196 k-points, 6 steps): 7 s on 16 vCPUs (AMD EPYC).", "r²SCAN+rVV10 single point with band energies (8 atoms, 256 k-points, bands at 111 k-points): 9 s on 16 vCPUs (AMD EPYC).", "r²SCAN+rVV10 single point with density of states (8 atoms, 100 k-points, 800-point k-mesh for the density of states): 8 s on 16 vCPUs (AMD EPYC).", "r²SCAN+rVV10+SOC single point with density of states (8 atoms, 100 k-points, 800-point k-mesh for the density of states): 19 s on 16 vCPUs (AMD EPYC).", "Together these used 17 vCPU-minutes."]}}